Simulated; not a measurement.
{"formula": "Mg8Au", "space_group": "I4/mmm", "property": "Mössbauer parameters", "of": {"nucleus": "197Au"}, "method": {"name": "r²SCAN", "program": "dft", "known_error": "Those of linear gold(I) were 11 to 38% too small, and those of square-planar gold(III) up to 1.9 mm/s off, most of all where the measured one is near zero."}, "notes": ["Spin–orbit coupling is left out, which can move the gradients at and beside Au. In our tests it moved some heavy elements' by next to nothing, and Bi's in Bi₂Se₃ by over half.", "The line was fitted to shifts from −1.47 to +2.45 mm/s, so one outside that range may be further off."], "structure": {"cell": {"a": 9.669, "c": 4.02}, "sites": [["Mg", "8h", 0.343, 0.343, 0], ["Mg", "8i", 0.3295, 0, 0], ["Au", "2a", 0, 0, 0]], "relaxed_in": "r²SCAN", "starting_structure": "a calculated one from the Alexandria database"}, "values": {"sites": {"Au": {"isomer_shift_mm_per_s": null, "quadrupole_splitting_mm_per_s": 0.62, "Vzz_1e21_V_per_m2": 5.86, "asymmetry": 0, "Vzz_axis": "along c"}}}, "ground_state": {"method": "r²SCAN", "program": "dft", "energy_above_hull_meV_per_atom": 66, "magnetic_order": "none"}, "notes_on_the_results": {"notes": ["The parameters are for atoms at rest. Velocities are for the γ ray of 77.3 keV. The splitting has the sign of eQVzz, for the ground level's tabulated quadrupole moment Q of +547 mb (Stone, IAEA, INDC(NDS)-0833, 2021).", "At Au the isomer shift comes out as +4.51 mm/s.", "By Löwdin's projections in the DFT code, Au's d orbitals hold 9.82 electrons, and dxy + dx²−y² − (dxz + dyz)/2 − dz² is 0.00, with z along the axis of Vzz. These counts move charge from anions to cations, so they compare only between sites with like neighbours, and to about 0.03 electron. A positive imbalance makes Vzz more positive, but uneven p orbitals, which aren't counted, often outweigh it.", "The isomer shift is against a source in Pt, from the density at the nucleus by a straight line that is fitted to the measured shifts of 12 sites. It misses those by nearly a fifth of their range, so the shift isn't given as a value."]}, "run_times": {"this_property": ["r²SCAN single point with electric field gradients (9 atoms, 2,187 k-points): 80 s on 4 vCPUs (Intel Xeon).", "r²SCAN single point with electric field gradients on a coarser k-mesh as a check (9 atoms, 1,029 k-points): 36 s on 4 vCPUs (Intel Xeon).", "r²SCAN single point (9 atoms, 648 k-points): 17 s on 4 vCPUs (AMD EPYC).", "Together these used 8.9 vCPU-minutes."]}}